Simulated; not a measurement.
{"material": "amorphous Al₆₅La₂₅Sr₁₀ oxide", "nominal_atomic_percent": {"Al": 26.53, "La": 10.2, "O": 59.18, "Sr": 4.08}, "how_its_cells_were_made": "The learned potential PET-MAD-S 1.6 cooled 6 melts of about 98 atoms (starting temperature 3500 to 4100 K) at 78 to 89 K/ps, with its pressure corrected to DFT's, to 45% of their starting temperature, and then to 300 K in a few ps. VASP, in r²SCAN+rVV10 without spin, then relaxed each glass's atoms and volume at 0 K. Springs kept the hot anions from pairing. So fast a quench leaves more disorder than a real glass has, and the composition may really crystallise or unmix.", "cell": "Number 5 of 6. One cell's values scatter about the glass's.", "atoms_in_the_cell": {"Al": 26, "La": 10, "O": 58, "Sr": 4}, "structure": {"method": "A learned potential's quench, last relaxed in r²SCAN+rVV10 by our DFT code.", "cubic_cell_side_angstrom": 11.019, "positions_angstrom": {"Al": [[1.97, 9.74, 6.38], [8.47, 1.22, 7.59], [10.21, 6.48, 1.86], [7.65, 7.97, 1.24], [0.28, 7.43, 6.85], [2.3, 2.77, 3.81], [9.61, 3.44, 9.12], [0.75, 5.24, 10.47], [4.43, 0.75, 3.14], [6.25, 5.35, 1.09], [0.13, 5.27, 4.54], [9.07, 3.72, 3.16], [6.16, 3.38, 2.65], [2.03, 4.74, 2.11], [1.66, 0.36, 1.97], [10.87, 2.56, 1.0], [2.34, 8.63, 9.0], [8.2, 10.35, 10.42], [2.92, 0.7, 8.56], [5.27, 2.61, 7.25], [3.72, 7.0, 0.64], [10.15, 9.75, 1.93], [8.92, 9.41, 7.4], [2.81, 1.14, 5.77], [7.0, 7.28, 6.86], [5.3, 8.75, 3.03]], "La": [[7.74, 0.69, 2.45], [1.53, 4.05, 7.48], [3.15, 2.82, 10.81], [6.63, 2.28, 10.08], [4.59, 5.81, 8.68], [0.02, 0.42, 9.58], [5.04, 9.56, 6.08], [4.79, 5.75, 5.04], [7.96, 4.3, 6.51], [9.02, 7.0, 9.64]], "O": [[6.7, 3.65, 0.95], [10.88, 6.51, 0.23], [9.6, 7.86, 6.9], [8.31, 0.7, 9.24], [9.9, 4.0, 4.71], [9.4, 8.1, 1.75], [4.43, 8.02, 4.36], [0.82, 4.1, 0.91], [2.14, 10.31, 9.56], [5.25, 7.31, 6.88], [1.08, 1.33, 0.61], [3.2, 9.12, 7.49], [3.77, 1.83, 4.38], [3.29, 5.24, 6.85], [2.46, 6.34, 1.67], [3.44, 7.79, 10.09], [0.95, 8.56, 5.67], [1.72, 2.55, 5.6], [2.93, 10.46, 5.09], [9.28, 10.97, 6.7], [5.5, 10.43, 3.64], [9.28, 9.4, 9.13], [4.38, 8.3, 1.63], [7.37, 8.82, 10.77], [7.96, 3.85, 8.97], [1.56, 4.51, 3.81], [5.57, 1.79, 2.37], [4.02, 1.29, 7.09], [2.32, 4.89, 9.76], [7.39, 6.3, 8.22], [6.96, 8.35, 2.77], [10.05, 2.48, 10.48], [7.35, 6.33, 5.43], [9.54, 10.65, 0.56], [9.77, 2.49, 7.58], [7.55, 3.01, 3.69], [7.31, 9.02, 6.76], [6.88, 1.82, 7.21], [0.34, 5.8, 6.19], [9.74, 2.33, 2.32], [4.9, 3.43, 8.8], [3.38, 0.13, 1.89], [10.99, 6.7, 3.46], [4.25, 1.0, 9.77], [5.72, 3.95, 6.2], [0.96, 7.72, 8.44], [5.67, 5.07, 2.81], [10.65, 4.86, 9.12], [1.25, 1.44, 3.28], [3.08, 3.36, 2.21], [9.22, 5.14, 2.25], [9.4, 10.35, 3.41], [1.83, 2.07, 9.0], [0.86, 9.82, 2.04], [4.82, 5.71, 0.15], [1.61, 0.28, 7.09], [6.91, 0.27, 0.36], [7.53, 6.39, 0.57]], "Sr": [[4.69, 10.07, 11.0], [8.88, 8.05, 4.38], [10.59, 1.3, 5.0], [2.06, 8.24, 3.4]]}}, "density": {"method": "The volume that VASP's r²SCAN+rVV10 gave after the learned potential's quench.", "known_error": "It was 4% from the measured density (root mean square) in 45 oxide glasses and dense films.", "g_per_cm3": 4.18}, "thermal_conductivity": {"method": "Calculated by the harmonic theory of Allen and Feldman, in r²SCAN+rVV10 without spin, by our plane-wave PAW DFT code. That relaxed the cell's atoms again at its volume, to 0.003 eV/Å, and found its force constants by perturbation theory, at 500 eV and Γ. They were interpolated to 4×4×4 wavevectors, with the long-ranged forces of the Born charges. A mode's diffusivity sums its couplings to the others by the heat flux, and we gave that sum's delta function a Gaussian's standard deviation of 1.3 meV, which is four spacings of the lower half of the modes. The modes have Bose–Einstein statistics, and the structure is frozen at every temperature. Anharmonicity, the long free paths of sound waves, any electrons' heat and a film's interfaces are left out.", "known_error": "It usually reads low, and it failed its check on films. For about 55 bulk oxide glasses at room temperature, it gave a median 0.8 of the measured value, and 0.65 to 1.1 for eight in ten. About a quarter of those were measured as diffusivities, which we multiplied by our own heat capacities. For 19 oxide and nitride films the median was 0.8 too, but that range was 0.5 to 1.6, and it predicted the changes between one laboratory's films no better than assuming none. In–Zn and In–Ga–Zn oxides read 0.45 to 0.75, and no oxide of Hf or Zr could be checked. Other temperatures are nearly unchecked, and the cold values can be much lower still, as Si₃N₄'s was at 100 K.", "at_300_k_w_per_m_k": 0.835, "along_x_y_and_z_at_300_k_w_per_m_k": [0.788, 0.924, 0.794], "by_temperature_w_per_m_k": {"100 K": 0.396, "150 K": 0.563, "200 K": 0.685, "250 K": 0.772, "300 K": 0.835, "400 K": 0.916, "500 K": 0.962, "600 K": 0.989}}, "dielectric_response": {"method": "Perturbation theory in r²SCAN+rVV10 by our DFT code, on a shifted 2×2×2 mesh, with the ions' part from the harmonic modes at Γ. One soft mode can dominate that part in a cell.", "known_error": "These weren't themselves checked against measurements. In 356 oxide cells both constants were a median 2% above those of a method in VASP, whose static constant erred by about 25% against measured oxides. That one was 1.6 to 1.8 times too high for five of nine films with much La or Zr, and only 0.4 to 0.6 of the four highest measured constants, those of Nb₂O₅, SrTa₂O₆, LaLuO₃ and a bismuth borate.", "electronic_dielectric_constant": 3.15, "static_dielectric_constant": 12.7, "mean_born_charges_e": {"Al": 2.57, "La": 3.89, "O": -2.0, "Sr": 2.54}}, "run_times": ["r²SCAN+rVV10 relaxation, perturbation theory with a field and Allen–Feldman sums in our DFT code (98 atoms): 530 s on 16 vCPUs (AMD EPYC)."]}